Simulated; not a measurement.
{"formula": "Mn2Ga4O9", "space_group": "C2/c", "property": "orbital make-up of the electronic states", "method": {"name": "r²SCAN+U (U = 1.7 eV on Mn), with Löwdin's projections of the states", "program": "our DFT code", "known_error": "In our tests on eleven compounds of Cr to Ni, VASP's U, which acts on other orbitals than our DFT code's, gave the d states 1 to 9 points more of the valence edge, in one made the lowest empty state another band's, and moved the d states' centre up by up to 0.4 eV and the anion's p down by up to 0.6 in the five where those were compared, while another choice of orbitals often changes a share by 10 to 60% of itself."}, "notes": ["Our DFT code projects the states on free atoms' orbitals, made orthogonal by Löwdin's method, and our own script averages over energy, so counts and shares are approximate.", "A shell's centre is the mean energy of the middle 80% of its filled states, over all its element's atoms, and its marks are the means around their 10% and 90% points. Its count includes its share of the bonds, so a formally empty shell has one too.", "What a shell has below the lowest energy that is counted, as in the 2s bands of N, O and F, is left out, so its count can be short.", "Energies are from the valence-band top, and states are counted down to −12 eV, or −17 for Ga 4s. A shell may have gaps between its marks, so its centre is a mean and needn't be a level. Weight in a distant band can pull a mark far out, and the centre too.", "The U lowers the filled states of the shell that it acts on and raises the empty ones, so these figures depend on its size.", "The shares of the highest filled and the lowest empty state are means over any states that are degenerate with them. Those within 0.3 eV can differ, since a flatter band nearby can outweigh that state.", "The rest of the states lies in shells that aren't named, such as most elements' outer s, or in no orbital, as between the atoms. Most metals' empty p shells aren't projected on, so their neighbours' counts and shares take in part of that weight.", "The remaining notes are on the crystal's structure and ground state.", "In our tests on oxides, the gap in r²SCAN with a U missed measured ones by 0.5 eV on average, and was about as often too wide as too narrow.", "r²SCAN+U can choose the wrong magnetic order, or give one to a crystal that really has none."], "caution": "The crystal's structure or ground state is in some doubt; see the notes after the results.", "structure": {"cell": {"a": 8.853, "b": 4.926, "c": 13.604, "beta": 93.43}, "sites": [["Mn", "8f", 0.005, 0.0095, 0.1467], ["Ga", "8f", 0.1665, 0.4964, 0.5215], ["Ga", "8f", 0.1688, 0.4904, 0.8133], ["O", "4e", 0, 0.7082, 0.25], ["O", "8f", 0.0101, 0.3538, 0.4186], ["O", "8f", 0.1555, 0.1723, 0.2406], ["O", "8f", 0.1613, 0.188, 0.9177], ["O", "8f", 0.1948, 0.1528, 0.5835]], "relaxed_in": "r²SCAN+U (U = 1.7 eV on Mn)", "starting_structure": "a calculated one from the Alexandria database"}, "values": {"filled_shells": {"Mn 3d": {"electrons_per_atom": 4.9, "centre_eV": -3.81, "lower_mark_eV": -6.2, "upper_mark_eV": -1.1}, "Ga 4s": {"electrons_per_atom": 0.5, "centre_eV": -6.81, "lower_mark_eV": -8.0, "upper_mark_eV": -3.8}, "Ga 4p": {"electrons_per_atom": 0.7, "centre_eV": -4.82, "lower_mark_eV": -6.7, "upper_mark_eV": -2.5}, "O 2p": {"electrons_per_atom": 5.0, "centre_eV": -3.63, "lower_mark_eV": -6.6, "upper_mark_eV": -1.6}}, "shares_within_0.3_eV_of_the_valence_band_top_percent": {"O 2p": 56, "Mn 3d": 38, "Ga 4p": 1, "the rest": 4}, "shares_within_0.3_eV_of_the_conduction_band_bottom_percent": {"Mn 3d": 54, "O 2p": 38, "Ga 4p": 2, "Ga 4s": 1, "the rest": 6}, "shares_of_the_highest_filled_state_percent": {"O 2p": 60, "Mn 3d": 36, "Ga 4p": 1, "the rest": 3}, "shares_of_the_lowest_empty_state_percent": {"Mn 3d": 54, "O 2p": 35, "Ga 4p": 3, "Ga 4s": 1, "the rest": 7}}, "ground_state": {"method": "r²SCAN+U", "program": "our DFT code", "energy_above_hull_meV_per_atom": 52, "magnetic_order": "antiferromagnetic"}, "notes_on_the_results": {"notes": ["The remaining notes are on the crystal's structure and ground state.", "The crystal's relaxation began in space group P-1 with 30 atoms in the primitive cell, and ended within 0.03 Å of the higher symmetry of space group C2/c.", "The electrons with a U may settle in several states, and this is the lowest that a search found in this cell."]}, "run_times": {"this_property": ["Our DFT code, r²SCAN+U single point with density of states (60 atoms, 45 k-points, 308-point k-mesh for the density of states, spin-polarised): 12 min on 16 vCPUs (AMD EPYC)."]}}